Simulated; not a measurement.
{"formula": "Cs3PrTm2Se6", "space_group": "C2/m", "property": "refractive index and optical absorption", "method": {"name": "r²SCAN+rVV10 by independent particles, moved to HSE06's gap, without excitons, local fields, phonons or spin–orbit coupling", "program": "our DFT code", "known_error": "We have no test with 4f electrons held in the core, and in our tests on 54 other crystals with direct gaps over 1.2 eV, it missed the refractive index measured below the gap by 3% on average."}, "notes": ["The 4f electrons of Pr and Tm are held in the core, so every transition from or to them is missing, and the real crystal can absorb light below these onsets.", "The onsets share the error of HSE06's gap. In our tests on six semiconductors with 4f electrons in the core, HSE06's gap was narrower than the measured one, mostly an edge of absorption, by 0.35 eV on average and by up to 0.6.", "Coordinates of k are in the reciprocal axes of the conventional cell.", "The remaining notes are on the crystal's structure and ground state.", "Pr and Tm are calculated as trivalent, with their 4f electrons held in the core, so those moments and levels are left out. Their PAW files are pslibrary's, regenerated with an added f projector that was set by agreement with VASP.", "Tm's empty 4f level may really lie below the conduction band, and narrow the gap.", "The gap in r²SCAN+rVV10 is usually too narrow, unless a real 4f level lies inside it."], "structure": {"cell": {"a": 7.323, "b": 12.684, "c": 8.669, "beta": 106.37}, "sites": [["Cs", "2a", 0, 0, 0], ["Cs", "4g", 0, 0.3369, 0], ["Pr", "2d", 0, 0.5, 0.5], ["Tm", "4h", 0, 0.1669, 0.5], ["Se", "4i", 0.2149, 0, 0.6861], ["Se", "8j", 0.2362, 0.3264, 0.6877]], "relaxed_in": "r²SCAN+rVV10", "starting_structure": "a calculated one from the Alexandria database"}, "values": {"refractive_index_at_long_wavelengths": 2.28, "electronic_permittivity": 5.21, "refractive_index_at_589_nm": 2.43, "refractive_index_at_589_nm_by_polarisation": {"perpendicular to the ab plane": 2.36, "along b": 2.46, "along a": 2.46}, "birefringence_at_long_wavelengths": 0.075, "birefringence_at_589_nm": 0.106, "abbe_number": 11, "onset_of_direct_absorption_at_1_per_μm_eV": 3.25, "onset_above_band_gap_eV": 0.68, "onset_of_direct_absorption_at_10_per_μm_eV": 3.37, "direct_absorption_at_589_nm_per_μm": 0, "efficiency_of_an_ideal_solar_cell_0.5_μm_thick_by_direct_absorption_percent": 2.2}, "ground_state": {"method": "r²SCAN+rVV10", "program": "our DFT code", "energy_above_hull_meV_per_atom": 8, "magnetic_order_without_4f_moments": "none"}, "notes_on_the_results": {"notes": ["Every transition is moved up by 0.52 eV, which makes the least direct gap 3.01 eV, as in HSE06. The band gap in HSE06 is 2.57 eV, and without phonons nothing is absorbed between the two.", "The transition across r²SCAN+rVV10's least direct gap, at a point near k = (0.48, 0.35, −0.49), is weak: its Kane energy 2|p|²/m is 0.03 eV, as a mean over polarisations. The first transition at that point whose mean Kane energy is 1 eV or more lies 0.34 eV higher.", "The polarisations' onsets lie close together: their spread, from where one reaches 1 per μm to where all do, is 0.01 eV.", "Up to 10 eV, the mean ε₂, smoothed by 0.1 eV, has peaks of 7.0 at 4.0 eV and 8.3 at 7.0 eV.", "Sunlight (AM1.5G) offers 5.4 mA/cm² above the band gap of 2.57 eV, of which a film 500 nm thick on a mirror, with no reflection at its front, absorbs 1.1 by direct transitions. With only the radiative loss of a perfect absorber with that gap, a film's efficiency would be 2.2%. With so indirect a gap a real film also absorbs with a phonon's help, as silicon does, and could be far more efficient."]}, "run_times": {"this_property": ["Our DFT code, HSE06 single point with band energies (12 atoms, 30 k-points, bands at 5 k-points): 5.1 min on 16 vCPUs (Intel Xeon).", "Our DFT code, r²SCAN+rVV10 single point with independent-particle optics (12 atoms, 48 k-points, 160 bands, k·p interpolation between the k-points): 2.3 min on 4 vCPUs (Intel Xeon).", "Our DFT code, r²SCAN+rVV10 single point with independent-particle optics (12 atoms, 48 k-points, 1 k-point for the optics, 39 empty bands): 66 s on 4 vCPUs (Intel Xeon).", "Together these used 95 vCPU-minutes."]}}